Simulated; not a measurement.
{"formula": "Mn2P3O10", "space_group": "P2_1/m", "property": "band gap", "method": {"name": "HSE06, without phonons or spin–orbit coupling", "program": "dft", "known_error": "In our tests on 44 magnetic insulators of 3d metals, HSE06 missed the measured gap, mostly an edge of absorption, by 0.7 eV on average, and was usually too wide."}, "notes": ["The least direct gap is taken within one spin.", "HSE06's band edges were sought on its k-mesh, at points where the ground state's bands lie at or near their edges, and where its own levels pointed to a narrower gap. So a place that symmetry doesn't fix is usually taken from those bands, and is only rough.", "HSE06 can hold up moments and open a false gap in a compound that is really a metal, as many with one d electron or a mixed valence are.", "Coordinates of k are in the reciprocal axes of the conventional cell.", "The remaining notes are on the crystal's structure and ground state.", "r²SCAN+U can choose the wrong magnetic order, or give one to a crystal that really has none."], "caution": "The crystal's structure or ground state is in some doubt; see the notes after the results.", "structure": {"cell": {"a": 4.711, "b": 8.505, "c": 9.026, "beta": 100.19}, "sites": [["Mn", "4f", 0.053, 0.0606, 0.3254], ["P", "2e", 0.3366, 0.25, 0.822], ["P", "2e", 0.4897, 0.25, 0.1509], ["P", "2e", 0.5984, 0.25, 0.546], ["O", "2e", 0.2904, 0.25, 0.4553], ["O", "2e", 0.5415, 0.25, 0.9796], ["O", "2e", 0.5802, 0.25, 0.7198], ["O", "2e", 0.8112, 0.25, 0.2381], ["O", "4f", 0.1671, 0.1014, 0.7999], ["O", "4f", 0.2379, 0.6005, 0.4805], ["O", "4f", 0.343, 0.1, 0.1806]], "relaxed_in": "r²SCAN+U (U = 1.7 eV on Mn)", "starting_structure": "a calculated one from the Materials Project"}, "values": {"band_gap_eV": 0.51, "gap_type": "indirect", "valence_top_at": "near k = (0.24, 0.47, −0.16)", "conduction_bottom_at": "near k = (0, 0.47, 0.49)", "least_direct_gap_eV": 0.55, "least_direct_gap_at": "near k = (0.1, 0.47, 0.21)", "sizes_of_the_largest_moments_within_atomic_spheres_μB": {"Mn": 3.8}}, "ground_state": {"method": "r²SCAN+U", "program": "dft", "energy_above_hull_meV_per_atom": 30, "band_gap_eV": 0.1, "magnetic_order": "ferromagnetic", "kind_of_order_is_decided_in_this_method": false}, "notes_on_the_results": {"notes": ["Both edges belong to the majority spin.", "The remaining notes are on the crystal's structure and ground state.", "The magnetic order is undecided, since the lowest states are too close to rank with confidence."]}, "run_times": {"this_property": ["HSE06 single point with band energies, 5 runs (30 atoms, 20 k-points, spin-polarised): from 62 s (bands at 11 k-points) to 78 s (bands at 17 k-points) on 16 vCPUs (AMD EPYC), summing to 5.8 min.", "PBEsol+U single point, 2 runs (30 atoms, 12 k-points, spin-polarised): 11 to 12 s each on 4 vCPUs (Intel Xeon).", "PBEsol+U search for the lowest filling of the orbitals (30 atoms, 12 k-points, spin-polarised, light settings): 17 s on 4 vCPUs (Intel Xeon).", "Together these used 96 vCPU-minutes."]}}